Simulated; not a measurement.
{"formula": "Ca2BiVO6", "space_group": "Cmc2_1", "property": "point defect", "of": {"defect": "Si on V's site"}, "method": {"name": "HSE06 supercell at one k-point, with the atoms held where r²SCAN left them after a search in PBEsol, and corrected for its size", "program": "VASP 6.6.1, with our DFT code for the band gap and the permittivities, and pydefect 0.10.1 for the correction", "known_error": "Only two deep acceptors' levels were checked, which were 0.06 and 0.13 eV deeper than measured; it binds localised holes less deeply than our study in r²SCAN, by up to 2 eV in the widest gaps."}, "notes": ["Charges from +1 to −1 were calculated, in a supercell of 80 atoms whose images lie 10.5 Å apart. There, at one mean-value k-point, away from Γ, VASP relaxed eight defect structures with PBEsol, and then, with r²SCAN, the best at each charge that the defect held. A relaxation stops, often at its first step in the second functional, once it is predicted to gain under 4 meV more in the first or 8 meV in the second, and that gain is counted. One that runs out of steps may have up to 50 meV left. The size correction (after Kumagai and Oba) uses a static permittivity of 9.9 to 15.7 by axis.", "Only the nearest neighbours are listed, so longer bonds may be left out.", "In such a compound of Bi and V, HSE06's gap may be too wide as well as too narrow, and the levels' depths err with it."], "caution": "Some of these results are doubtful; see the notes after them.", "values": {"host_band_gap_eV": 4.2, "stable_charges": [0, -1], "further_charges_may_be_stable": true, "transition_levels": [{"charges": "0/-1", "above_valence_band_eV": null, "below_conduction_band_eV": null}]}, "structure": {"cell": {"a": 8.877, "b": 11.937, "c": 5.545}, "sites": [["Ca", "8b", 0.1965, 0.1064, 0], ["Bi", "4a", 0, 0.4099, 0.0139], ["V", "4a", 0, 0.1836, 0.4523], ["O", "4a", 0, 0.0534, 0.3216], ["O", "4a", 0, 0.1825, 0.7621], ["O", "8b", 0.1525, 0.496, 0.7532], ["O", "8b", 0.1559, 0.2475, 0.3343]], "relaxed_in": "r²SCAN", "starting_structure": "a calculated one from the Materials Project"}, "ground_state": {"method": "r²SCAN", "program": "our DFT code", "energy_above_hull_meV_per_atom": 0, "magnetic_order": "none"}, "notes_on_the_results": {"notes": ["VASP then ran HSE06 on two of the defect's structures and on the perfect cell, with the atoms held. Those are the states that were stable in r²SCAN or might become so, and the hybrid hasn't tested any other charge. The valence-band top is the perfect cell's highest level, moved by r²SCAN's step from its k-point to the true top, and the gap of 4.2 eV is HSE06's by our DFT code. These values leave out spin–orbit coupling, which hardly changes the ground state's gap.", "As the Fermi level rises through the gap, the defect's charge goes from 0 to −1. (0/−1) isn't settled: at a charge of 0, the study in r²SCAN, with self-interaction taken out, traps its hole, and the hybrid binds it less than that study does, and by under 0.6 eV if at all, on a structure from that study. It isn't known whether the defect can turn positive.", "Counting from the valence-band top, the study from r²SCAN's energies, in the same gap, has (0/−1) at 0.75 eV. That study's energy at a charge of 0 isn't plain r²SCAN's, whose self-interaction tends to spread a carrier. The trapped hole's energy is taken from its orbital, as calculated in the same structure without that carrier.", "At a charge of −1, it has 4 O at 1.63 to 1.66 Å, where V had 4 O at 1.71 Å.", "With self-interaction taken out, the study in r²SCAN traps a hole 0.75 eV from the valence-band top, at a charge of 0. Methods can differ by half an eV or more on such a carrier, even on one structure.", "These further numbers aren't settled. A state at a charge of 0 isn't counted, since a carrier is bound less than in r²SCAN with its self-interaction taken out. If it is counted, then by HSE06's own states, at 0 and −1, (0/−1) lies 0.05 eV above the valence-band top.", "No starting structure put a second hole into the first one's distortion, so a state with two may lie lower than any here, which would deepen its level or add one.", "The remaining notes are on the crystal's structure and ground state.", "Without spin–orbit coupling, a wide gap in r²SCAN of an oxide of Bi is typically within about 10% of the measured edge of absorption."]}, "run_times": {"this_property": ["Our DFT code, r²SCAN single point (20 atoms, 36 k-points): 10 s on 4 vCPUs (AMD EPYC 9R45).", "Our DFT code, HSE06 single point with band energies (20 atoms, 36 k-points, bands at 4 k-points): 1.8 min on 16 vCPUs (AMD EPYC).", "Our DFT code, r²SCAN single point with band energies (20 atoms, 64 k-points, bands at 4 k-points): 21 s on 4 vCPUs (Intel Xeon 6975P-C).", "Our DFT code, r²SCAN DFPT Γ-point phonons, permittivity and Born charges with their ground state (20 atoms, 36 k-points, further k-points of its own for the field's response): 6 s on one H100 GPU.", "pydefect, finite-size charge corrections, 16 runs: 2 to 4 s each on 4 vCPUs, summing to 47 s.", "Its runs, timed or not, include those on the perfect crystal, and the semilocal search for the defect's structures."]}}